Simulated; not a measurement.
{"formula": "Nb5Ge3", "space_group": "I4/mcm", "property": "relaxed structure and ground state", "method": {"name": "HSEsol", "program": "dft", "in_general": "The crystal is relaxed with density functional theory in a plane-wave PAW code, using HSEsol, a hybrid of PBEsol with a quarter of exact exchange at short range, with spin. DFT starts from a learned potential's guess (PET-MAD or PET-OMat) where that lies near the starting structure, and from the starting structure too where the guess goes far. A few collinear magnetic orders are tried wherever a moment survives, and the relaxation keeps the starting symmetry unless such an order lowers it. All this is at 0 K, for perfectly ordered crystals, without zero-point energy, spin–orbit coupling, a Hubbard U or long-range dispersion forces. Here r²SCAN relaxes each crystal first and searches its magnetic orders. HSEsol then relaxes it again on a coarser k-mesh, and its energy is corrected to the usual mesh by the change that r²SCAN shows between the two. In HSE06, where we tested it, that leaves an error of about 2 meV per atom in an insulator, and up to 20 in a metal. Where both functionals give a crystal no moments and a gap of over 0.15 eV, and r²SCAN shows that the coarser mesh displaces its structure, that is corrected in the same way.", "caveats": ["HSEsol keeps HSE06's screening length, which HSE06's authors chose partly by its agreement with 13 solids' measured band gaps."]}, "notes": ["HSEsol began from r²SCAN's result, and ran on a coarser k-mesh. Its energy is corrected to the usual mesh by the change that r²SCAN shows between the two, which in a metal leaves it uncertain by 5 to 20 meV per atom."], "values": {"volume_Å3_per_atom": 16.15, "density_g_per_cm3": 8.77, "formation_energy_eV_per_atom": -0.647, "band_gap_eV": 0.0, "magnetic_order": "none"}, "structure": {"cell": {"a": 10.091, "c": 5.075}, "sites": [["Nb", "4b", 0, 0.5, 0.25], ["Nb", "16k", 0.0746, 0.2219, 0], ["Ge", "4a", 0, 0, 0.25], ["Ge", "8h", 0.1658, 0.6658, 0]], "relaxed_in": "HSEsol", "starting_structure": "a calculated one from the Materials Project", "before_relaxation": {"space_group": "I4/mcm", "cell": {"a": 10.213, "c": 5.162}, "sites": [["Nb", "4b", 0, 0.5, 0.25], ["Nb", "16k", 0.0757, 0.2223, 0], ["Ge", "4a", 0, 0, 0.25], ["Ge", "8h", 0.1652, 0.6652, 0]]}}, "notes_on_the_results": {"notes": ["Relaxed Nb₅Ge₃: space group I4/mcm, 16 atoms in the primitive cell, 16.15 Å³ per atom, 8.77 g/cm³", "Neighbours: Nb1 has 10 Nb (2 at 2.54 and 8 at 3.17 Å) and 4 Ge at 2.69 Å. Nb2 has 6 Ge (4 at 2.68 and 2 at 2.93 Å) and 9 Nb at 2.90 to 3.34 Å. Ge1 has 2 Ge at 2.54 Å and 8 Nb at 2.68 Å. Ge2 has 10 Nb (4 at 2.68, 2 at 2.69 and 4 at 2.93 Å).", "Formation energy: −0.647 eV per atom, from bcc Nb (space group Im-3m) and Ge (space group Fd-3m).", "Magnetism: no moments. No lower state with moments came from a search in r²SCAN, or from a start with high spins in HSEsol.", "r²SCAN had relaxed the crystal to 16.66 Å³ per atom.", "Band gap (HSEsol): none, so it is a metal."]}, "run_times": {"this_calculation": ["r²SCAN single point, 7 runs (16 atoms): from 5 s (45 k-points) to 44 s (160 k-points, spin-polarised, light settings) on 4 vCPUs (AMD EPYC), summing to 2.6 min.", "r²SCAN relaxation (16 atoms, 160 k-points, 5 steps): 7 s on 16 vCPUs (AMD EPYC).", "HSEsol single point, 3 runs (16 atoms, 45 k-points): from 1.7 min to 4.0 min (spin-polarised) on 16 vCPUs (AMD EPYC), summing to 7.3 min.", "HSEsol relaxation (16 atoms, 45 k-points, 6 steps): 3.4 min on 16 vCPUs (AMD EPYC).", "Together these used 3.1 vCPU-hours."]}}